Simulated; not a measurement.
{"formula": "MnSeO3", "space_group": "P2_1/c", "property": "Bader charges", "method": {"name": "r²SCAN+U (U = 1.7 eV on Mn), with Bader's analysis of the density", "program": "our DFT code", "known_error": "In our tests on over 100 crystals, our DFT code's and VASP's mean charges of an element differed by 0.01 e in the median, and by about 0.3 e at most, in perchlorates, where our DFT code's match a calculation with all the electrons."}, "notes": ["A Bader charge is not an oxidation state: in a salt it's usually smaller, and in an alloy it also counts how the atoms share the space.", "Our own script averages the atoms' charges, and gives any maximum of the density on a bond between two like atoms of a non-metal or metalloid to those atoms.", "The remaining notes are on the crystal's structure and ground state.", "A real form can lie above another if it is made at high pressure or temperature. DFT can also misrank two forms, as r²SCAN puts rutile above anatase, and hcp Co above bcc.", "In our tests on oxides, the gap in r²SCAN with a U missed measured ones by 0.5 eV on average, and was about as often too wide as too narrow.", "r²SCAN+U can choose the wrong magnetic order, or give one to a crystal that really has none."], "caution": "The crystal's structure or ground state is in some doubt; see the notes after the results.", "structure": {"cell": {"a": 5.269, "b": 8.353, "c": 13.798, "beta": 98.89}, "sites": [["Mn", "4e", 0.0298, 0.2343, 0.2508], ["Mn", "4e", 0.4193, 0.0767, 0.6021], ["Se", "4e", 0.1331, 0.7177, 0.5034], ["Se", "4e", 0.4854, 0.5376, 0.3144], ["O", "4e", 0.0136, 0.2403, 0.8986], ["O", "4e", 0.1157, 0.2474, 0.091], ["O", "4e", 0.2291, 0.0446, 0.7406], ["O", "4e", 0.3087, 0.6082, 0.0016], ["O", "4e", 0.3302, 0.0633, 0.2756], ["O", "4e", 0.3567, 0.7244, 0.322]], "relaxed_in": "r²SCAN+U (U = 1.7 eV on Mn)", "starting_structure": "a measured one from the Crystallography Open Database"}, "values": {"mean_charges_e": {"Mn": 1.6, "Se": 2.05, "O": -1.21}, "mean_basin_volumes_Å3": {"Mn": 11.0, "Se": 17.3, "O": 15.5}}, "ground_state": {"method": "r²SCAN+U", "program": "our DFT code", "energy_above_hull_meV_per_atom": 6, "magnetic_order": "antiferromagnetic"}, "notes_on_the_results": {"notes": ["The remaining notes are on the crystal's structure and ground state.", "The crystal lies 6 meV per atom above another structure of this formula, a measured one (COD 7008301) in space group P2_1/c too but with its atoms arranged differently."]}, "run_times": {"this_property": ["Our DFT code, r²SCAN+U single point with Bader charges (40 atoms, 72 k-points, spin-polarised): 2.8 min on 16 vCPUs (AMD EPYC)."]}}